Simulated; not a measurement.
{"formula": "La3NiGa3Sn2", "space_group": "P-62m", "property": "Mössbauer parameters", "of": {"nucleus": "119Sn"}, "method": {"name": "r²SCAN", "program": "dft", "known_error": "In our tests its isomer shifts missed 27 measured ones by 0.12 mm/s on average, and its splittings were typically a quarter off, and too large for tin(II)."}, "notes": ["The parameters are for atoms at rest. Velocities are for the γ ray of 23.87 keV. The splitting has the sign of eQVzz, for the excited level's tabulated quadrupole moment Q of −132 mb (Stone, IAEA, INDC(NDS)-0833, 2021).", "The isomer shift is against CaSnO₃ or SnO₂, from the density at the nucleus by a straight line that is fitted to the measured shifts of 27 sites. How well it ranks similar crystals hasn't been tested.", "Spin–orbit coupling is left out, which can move the gradients at and beside Sn. In our tests it moved some heavy elements' by next to nothing, and Bi's in Bi₂Se₃ by over half."], "structure": {"cell": {"a": 7.545, "c": 4.487}, "sites": [["La", "3f", 0.3757, 0, 0], ["Ni", "1a", 0, 0, 0], ["Ga", "3g", 0.7884, 0, 0.5], ["Sn", "2d", "1/3", "2/3", 0.5]], "relaxed_in": "r²SCAN", "starting_structure": "a calculated one from the Alexandria database"}, "values": {"sites": {"Sn": {"isomer_shift_mm_per_s": 2.06, "quadrupole_splitting_mm_per_s": 1.87, "Vzz_1e21_V_per_m2": -22.6, "asymmetry": 0, "Vzz_axis": "along c"}}}, "ground_state": {"method": "r²SCAN", "program": "dft", "energy_above_hull_meV_per_atom": 121, "magnetic_order": "none"}, "notes_on_the_results": {"notes": ["By Löwdin's projections, Sn's valence shell holds 1.33 s and 2.85 p electrons, of which the p orbital along the axis of Vzz holds 1.11 electrons, and the two across it 0.87 each on average. These counts move charge from anions to cations, so they compare only between sites with like neighbours, and to about 0.03 electron. In our tests such counts followed large changes of a gradient, but not always those of about 10%. In a few test crystals an s electron was worth about +3.6 mm/s of shift, and a p electron −0.4."]}, "run_times": {"this_property": ["r²SCAN single point with electric field gradients (9 atoms, 2,178 k-points): 37 s on 16 vCPUs (Intel Xeon).", "r²SCAN single point with electric field gradients (9 atoms, 1,134 k-points): 2.6 min on 4 vCPUs (Intel Xeon).", "r²SCAN single point (9 atoms, 539 k-points): 35 s on 4 vCPUs (Intel Xeon).", "Together these used 23 vCPU-minutes."]}}